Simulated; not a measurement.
{"molecule": "Ir(Me-amd)(cod)", "what": "The cross section and rate for the ionisation of (1,5-cyclooctadiene)(N,N'-dimethylacetamidinato)iridium by electrons, with its polarisability, in the gas", "formula": "C12H21IrN2", "ligands": {"Me-amd": "N,N'-dimethylacetamidinato", "cod": "1,5-cyclooctadiene"}, "about": "Each species is calculated as one molecule in vacuum, in its lowest form found. Molecules are chosen to fill series, and some have never been made.", "series": ["The ions of Ir(cod)X, in the gas", "The ions of Ir(Me-amd)L (L neutral), in the gas"], "method": {"structure": "The lowest form found of the neutral, a singlet, from starts that the learned potential OrbMol-v2 proposed. It was relaxed in ωB97X-D3(BJ), in PySCF.", "cross_section": "The binary-encounter-Bethe (BEB) model of Kim and Rudd (Phys. Rev. A 50, 3954), a formula with no fitted constant, on the binding and kinetic energies of Hartree–Fock orbitals from PySCF 2.15.1. Those are in def2-TZVP. The level with the largest share (90%) of the orbital that ωB97X-D3(BJ)'s ion lacks is moved to ωB97M-V's vertical ionisation energy, as is any that lies above that, and the others keep Hartree–Fock's energies, which are often too deep. The rates depend strongly on those levels, so they're rougher than the peak. It's the total over all the ions that a collision gives, but leaves out excitation followed by autoionisation. Orbitals of like energies are listed together. Atoms beyond Ne have that basis uncontracted, and SBKJC core potentials, after Huo and Kim (Chem. Phys. Lett. 319, 576). Ionisation from those cores is left out.", "on_G₀W₀'s_levels": "The same sum, on ωB97X-D3(BJ)'s orbitals in that basis, with their binding energies from PySCF's G₀W₀ (density-fitted, by analytic continuation), and with no level moved. Each estimates a band of the photoelectron spectrum, without spin–orbit coupling, though beyond about 20 eV a real band often breaks up into satellites. Levels that DFT puts deeper than 40 eV only keep DFT's energies, and are marked so. A level's make-up is Löwdin's, in the free atoms' orbitals.", "dipole_and_polarisability": "ωB97M-V without its VV10 term, in PySCF, with all electrons in x2c-TZVPPall and diffuse functions. The polarisability is the electronic part alone, from the dipole in small static fields."}, "checks_against_measurements": ["On 1 measured peak cross section of a transition metal's compound, BEB on Hartree–Fock's levels is off by 0.30 Å² (2.0%), but that is too few to judge. BEB on G₀W₀'s levels is off by 9.7%.", "The rates, and the cross sections away from the peak, aren't checked.", "On 23 measured first photoelectron bands of transition metals' compounds (mostly closed shells), G₀W₀ is off by a mean of 0.25 eV (2.6%) and at most 0.7 eV, which passes the limit of 5% that was set beforehand. Their deeper levels aren't checked.", "On 16 measured polarisabilities (of hydrides, halides, three metallocenes and OsO4), ωB97M-V is off by a mean of 0.31 Å³ (3.6%), which passes the limit of 6% that was set beforehand, as do its trends. It had no case like this one, so this counts as unchecked."], "vertical_ionisation_energy_eV": {"ωB97M-V": 6.62, "PBE0-D3(BJ)": 6.54, "r²SCAN-D4": 6.47, "B2GP-PLYP-D3(BJ)": 6.86}, "Hartree–Fock_orbitals_[binding_eV,kinetic_eV,electrons]": [[8.0, 49.1, 2], [8.4, 53.2, 2, "moved to the ionisation energy"], [8.9, 49.4, 2], [9.6, 55.7, 2], [9.7, 39.4, 2], [10.0, 43.4, 2], [10.2, 41.8, 2], [12.0, 35.5, 4], [12.2, 40.2, 4], [12.9, 34.1, 2], [13.0, 30.6, 2], [13.5, 34.5, 4], [13.7, 32.1, 2], [14.7, 39.4, 2], [15.1, 32.2, 4], [15.4, 27.7, 4], [15.6, 30.7, 2], [15.7, 27.3, 4], [16.6, 27.4, 4], [17.1, 26.5, 2], [17.9, 32.3, 4], [18.2, 31.2, 2], [18.7, 29.4, 2], [19.4, 41.6, 2], [20.2, 35.1, 2], [21.7, 36.3, 2], [23.9, 41.6, 2], [24.2, 37.1, 2], [25.2, 37.8, 2], [26.1, 37.7, 2], [27.3, 38.5, 2], [28.0, 37.9, 4], [30.1, 35.1, 2], [31.2, 50.1, 2], [34.5, 49.0, 2], [65.1, 59.9, 6], [112.5, 45.7, 2], [305.6, 435.9, 24], [422.6, 601.8, 4]], "BEB_cross_section_Å²": {"8 eV": 0.338, "10 eV": 1.35, "12 eV": 3.21, "15 eV": 7.13, "20 eV": 15.4, "30 eV": 27.9, "50 eV": 38.3, "70 eV": 40.6, "100 eV": 39.6, "200 eV": 31.5, "500 eV": 18.5, "1000 eV": 11.2}, "its_peak": {"eV": 74, "Å²": 40.6}, "BEB_rate_coefficient_for_Maxwellian_electrons_m³_per_s": {"kT = 2 eV": {"value": 1.9e-15, "with_the_methods'_highest_and_lowest_ionisation_energies": [1.8e-15, 2e-15]}, "kT = 3 eV": {"value": 1.1e-14, "with_the_methods'_highest_and_lowest_ionisation_energies": [1.1e-14, 1.2e-14]}, "kT = 5 eV": {"value": 6.1e-14, "with_the_methods'_highest_and_lowest_ionisation_energies": [6e-14, 6.2e-14]}, "kT = 10 eV": {"value": 2.9e-13, "with_the_methods'_highest_and_lowest_ionisation_energies": [2.9e-13, 2.9e-13]}}, "on_G₀W₀'s_levels": {"G₀W₀_levels_[binding_eV,kinetic_eV,electrons,make-up]": [[6.8, 52.3, 2, "62% Ir 5d"], [7.1, 50.6, 2, "46% N 2p, 33% Ir 5d"], [7.4, 57.5, 2, "83% Ir 5d"], [8.0, 50.2, 2, "57% Ir 5d, 30% C 2p"], [8.8, 41.6, 2, "50% C 2p, 23% Ir 5d"], [9.1, 42.1, 4, "47% C 2p, 21% Ir 5d"], [10.9, 36.5, 4, "62% C 2p, 28% H 1s"], [11.0, 40.1, 4, "52% C 2p, 22% N 2p"], [11.9, 33.1, 4, "50% C 2p, 30% H 1s"], [12.4, 34.4, 6, "64% C 2p, 23% H 1s"], [13.5, 39.4, 2, "49% C 2p, 25% N 2p"], [13.7, 33.0, 2, "78% C 2p"], [14.2, 28.3, 6, "65% C 2p, 29% H 1s"], [14.2, 32.6, 4, "60% C 2p, 26% H 1s"], [14.8, 28.6, 4, "61% C 2p, 27% H 1s"], [15.2, 27.3, 2, "65% C 2p, 24% H 1s"], [15.6, 27.1, 2, "55% C 2p, 21% N 2p"], [16.2, 32.9, 6, "48% C 2p, 21% H 1s"], [16.7, 27.2, 2, "56% C 2p, 27% H 1s"], [17.3, 42.3, 2, "37% C 2p"], [17.7, 35.8, 2, "45% C 2p, 28% C 2s"], [19.1, 37.2, 2, "40% C 2p, 31% C 2s"], [20.9, 38.0, 2, "45% C 2s, 31% C 2p"], [21.1, 43.1, 2, "31% C 2s, 30% H 1s"], [21.7, 38.5, 2, "45% C 2s, 34% C 2p"], [22.9, 38.6, 2, "39% C 2s, 25% H 1s"], [23.8, 39.1, 6, "58% C 2s"], [25.4, 35.6, 2, "67% C 2s"], [26.4, 50.8, 2, "44% N 2s, 24% C 2p"], [29.0, 49.7, 2, "41% N 2s, 33% C 2s"], [58.2, 60.4, 6, "98% Ir 5p", "DFT's"], [101.4, 46.7, 2, "96% Ir 5s", "DFT's"], [279.6, 435.5, 24, "99% C 1s", "DFT's"], [391.7, 601.3, 4, "100% N 1s", "DFT's"]], "BEB_cross_section_Å²": {"8 eV": 0.583, "10 eV": 2.62, "12 eV": 5.32, "15 eV": 10.8, "20 eV": 21.2, "30 eV": 35.4, "50 eV": 46.3, "70 eV": 48.1, "100 eV": 46.3, "200 eV": 36.3, "500 eV": 21.1, "1000 eV": 12.7}, "its_peak": {"eV": 70, "Å²": 48.1}, "BEB_rate_coefficient_for_Maxwellian_electrons_m³_per_s": {"kT = 2 eV": 3.2e-15, "kT = 3 eV": 1.7e-14, "kT = 5 eV": 8.7e-14, "kT = 10 eV": 3.8e-13}, "agreement": "Its first level, at 6.76 eV, is within 1% of ωB97M-V's vertical ionisation energy without its spin–orbit shift. Its peak is 18% above that on Hartree–Fock's levels, and its rate at kT = 3 eV is 53% above theirs."}, "in_ωB97M-V": {"dipole_moment_D": 2.68, "mean_polarisability_Å³": 28.3}, "atoms_in_ωB97X-D3(BJ)_Å": "Ir 0.000 0.000 0.000; C 0.693 1.953 -2.573; N 0.560 1.631 -1.173; C 0.087 2.489 -0.270; C -0.250 3.921 -0.573; N -0.082 1.883 0.903; C -0.756 2.481 2.031; H 1.144 1.096 -3.093; H -0.278 2.166 -3.060; H 1.353 2.822 -2.737; H -0.456 4.495 0.339; H 0.579 4.397 -1.118; H -1.138 3.961 -1.224; H -0.756 1.761 2.862; H -1.810 2.742 1.818; H -0.241 3.391 2.388; C -1.751 -2.180 -1.101; C -1.897 -2.361 0.421; C -1.245 -1.210 1.183; C 0.094 -1.258 1.665; C 1.046 -2.421 1.449; C 1.092 -2.862 -0.026; C 0.802 -1.692 -0.961; C -0.498 -1.400 -1.463; H -1.775 -3.155 -1.621; H -2.613 -1.606 -1.478; H -1.460 -3.319 0.746; H -2.965 -2.418 0.686; H -1.944 -0.571 1.739; H 0.323 -0.654 2.554; H 0.789 -3.271 2.108; H 2.049 -2.083 1.755; H 2.084 -3.279 -0.256; H 0.375 -3.677 -0.214; H 1.652 -1.373 -1.579; H -0.550 -0.903 -2.442", "run_times": ["ωB97X-D3(BJ) relaxations of a neutral species, with its vibrations, and its single points in four functionals and with spin–orbit coupling, and its ions at that structure, its Hartree–Fock orbitals and its dipole in small fields, in PySCF (36 atoms): 1,866 s on 32 vCPUs (AMD EPYC).", "ωB97X-D3(BJ) single points of a neutral and its cation, with the neutral's Hartree–Fock orbitals and G0W0 levels, in PySCF (36 atoms): 689 s on 32 vCPUs (Intel Xeon)."]}